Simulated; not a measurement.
{"formula": "LaMg3In2", "space_group": "C2/m", "property": "electric field gradients and quadrupole couplings", "method": {"name": "r²SCAN", "program": "dft", "known_error": "In our tests on 74 crystals, 83 quadrupole couplings of various elements lay typically 10% from the measured ones, and within 25% four times in five, though small ones can be far off."}, "notes": ["The gradients are for atoms at rest. Vzz is the tensor's principal value of largest size. A coupling is the size of eQVzz/h, for the isotope's tabulated quadrupole moment Q (Stone, IAEA, INDC(NDS)-0833, 2021). A site's number counts its element's sites in the structure's order.", "Spin–orbit coupling is left out, which can move the gradients at and beside In. In our tests it moved some heavy elements' by next to nothing, and Bi's in Bi₂Se₃ by over half."], "caution": "Some of these results are doubtful; see the notes after them.", "structure": {"cell": {"a": 17.53, "b": 4.859, "c": 7.765, "beta": 111.54}, "sites": [["La", "4i", 0.1222, 0, 0.189], ["Mg", "4i", 0.0678, 0, 0.6976], ["Mg", "4i", 0.3059, 0, 0.0836], ["Mg", "4i", 0.3673, 0, 0.4944], ["In", "4i", 0.2326, 0, 0.6804], ["In", "4i", 0.4834, 0, 0.1704]], "relaxed_in": "r²SCAN", "starting_structure": "a calculated one from the Alexandria database"}, "values": {"sites": {"La": {"Vzz_1e21_V_per_m2": 6.48, "asymmetry": 0.02, "isotope": "139La", "quadrupole_coupling_size_MHz": 32.3, "highest_NQR_line_MHz": 6.91}, "Mg1": {"Vzz_1e21_V_per_m2": 1.14, "asymmetry": 0.28, "isotope": "25Mg", "quadrupole_coupling_size_MHz": 5.46, "highest_NQR_line_MHz": 1.61}, "Mg2": {"Vzz_1e21_V_per_m2": 0.48, "asymmetry": 0.69, "isotope": "25Mg", "quadrupole_coupling_size_MHz": 2.3, "highest_NQR_line_MHz": 0.639}, "Mg3": {"Vzz_1e21_V_per_m2": 1.27, "asymmetry": 0.6, "isotope": "25Mg", "quadrupole_coupling_size_MHz": 6.11, "highest_NQR_line_MHz": 1.73}, "In1": {"Vzz_1e21_V_per_m2": 8.79, "asymmetry": 0.75, "Vzz_axis": "at 41° to its shortest bond (to Mg)", "isotope": "115In", "quadrupole_coupling_size_MHz": 164, "highest_NQR_line_MHz": 26.1}, "In2": {"Vzz_1e21_V_per_m2": 9.83, "asymmetry": 0.22, "Vzz_axis": "along c (towards a neighbouring In)", "isotope": "115In", "quadrupole_coupling_size_MHz": 183, "highest_NQR_line_MHz": 30.5}}}, "ground_state": {"method": "r²SCAN", "program": "dft", "energy_above_hull_meV_per_atom": 27, "magnetic_order": "none"}, "notes_on_the_results": {"notes": ["By Löwdin's projections, In1's p orbital along the axis of Vzz holds 1.02 electrons, and the two across it 1.12 each on average; In2's p orbital along the axis of Vzz holds 0.91 electrons, and the two across it 1.11 each on average. These counts move charge from anions to cations, so they compare only between sites with like neighbours, and to about 0.03 electron. In our tests an imbalance of under 0.2 electron followed the gradient poorly.", "At La, Mg1, Mg2 and Mg3, a coarser mesh of k-points may change the gradient by up to a quarter, or by 0.04 × 10²¹ V/m² where it is small."]}, "run_times": {"this_property": ["r²SCAN single point with electric field gradients, 2 runs (12 atoms): 12 s (300 k-points) and 22 s (648 k-points) on 16 vCPUs (AMD EPYC).", "r²SCAN single point (12 atoms, 300 k-points): 26 s on 16 vCPUs (AMD EPYC).", "Together these used 16 vCPU-minutes."]}}